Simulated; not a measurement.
{"formula": "Na8As2Te", "space_group": "Immm", "property": "orbital make-up of the electronic states", "method": {"name": "r²SCAN+rVV10, with Löwdin's projections of the states", "program": "our DFT code", "known_error": "In our tests on 61 crystals, our DFT code and VASP agreed within 0.05 eV on a centre and 1 point on a share nine times in ten, but another choice of orbitals often changes a share by 10 to 60% of itself, and typically moves a centre by 0.1 eV, or by 0.3 for an early metal's d and 0.7 for a metal's p."}, "notes": ["Our DFT code projects the states on free atoms' orbitals, made orthogonal by Löwdin's method, and our own script averages over energy, so counts and shares are approximate.", "A shell's centre is the mean energy of the middle 80% of its filled states, over all its element's atoms, and its marks are the means around their 10% and 90% points. Its count includes its share of the bonds, so a formally empty shell has one too.", "Energies are from the valence-band top, and states are counted down to −17 eV. A shell may have gaps between its marks, so its centre is a mean and needn't be a level. Weight in a distant band can pull a mark far out, and the centre too.", "The shares of the highest filled and the lowest empty state are means over any states that are degenerate with them. Those within 0.3 eV can differ, since a flatter band nearby can outweigh that state.", "These states are calculated without spin–orbit coupling, which would split Te 5p.", "The remaining notes are on the crystal's structure and ground state.", "Without spin–orbit coupling, a narrow gap in r²SCAN+rVV10 of a compound of Sb, Te, Hg or Tl can be too wide as well as too narrow."], "caution": "Some of these results are doubtful; see the notes after them.", "structure": {"cell": {"a": 4.916, "b": 7.331, "c": 14.881}, "sites": [["Na", "4g", 0, 0.2998, 0], ["Na", "4i", 0, 0, 0.1706], ["Na", "8l", 0, 0.2241, 0.3378], ["As", "4j", 0.5, 0, 0.3199], ["Te", "2b", 0, 0.5, 0.5]], "relaxed_in": "r²SCAN+rVV10", "starting_structure": "a calculated one from the Alexandria database"}, "values": {"filled_shells": {"As 4s": {"electrons_per_atom": 1.8, "centre_eV": -9.08, "lower_mark_eV": -9.2, "upper_mark_eV": -8.5}, "As 4p": {"electrons_per_atom": 4.8, "centre_eV": -0.92, "lower_mark_eV": -1.9, "upper_mark_eV": -0.4}, "Te 5s": {"electrons_per_atom": 1.8, "centre_eV": -10.96, "lower_mark_eV": -11.0, "upper_mark_eV": -10.4}, "Te 5p": {"electrons_per_atom": 5.3, "centre_eV": -2.6, "lower_mark_eV": -3.2, "upper_mark_eV": -1.3}}, "shares_within_0.3_eV_of_the_valence_band_top_percent": {"As 4p": 93, "Te 5p": 1, "the rest": 5}, "shares_within_0.3_eV_of_the_conduction_band_bottom_percent": {"As 4s": 19, "Te 5s": 10, "As 4p": 9, "Te 5p": 2, "the rest": 60}, "shares_of_the_highest_filled_state_percent": {"As 4p": 98, "the rest": 2}, "shares_of_the_lowest_empty_state_percent": {"As 4s": 22, "Te 5s": 11, "the rest": 66}}, "ground_state": {"method": "r²SCAN+rVV10", "program": "our DFT code", "energy_above_hull_meV_per_atom": 19, "magnetic_order": "none"}, "notes_on_the_results": {"notes": ["The rest of the states lies in shells that aren't named, such as most elements' outer s, or in no orbital, as between the atoms. At the conduction-band bottom it is so large that the named shells are a poor description. Most metals' empty p shells aren't projected on, so their neighbours' counts and shares take in part of that weight."]}, "run_times": {"this_property": ["Our DFT code, r²SCAN+rVV10 single point with density of states (11 atoms, 6×6×6 k-mesh, 12×12×12 k-mesh for the density of states): 69 s on 16 vCPUs (Intel Xeon)."]}}